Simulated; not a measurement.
{"formula": "Sr2YbNbO6", "space_group": "P2_1/c", "property": "relaxed structure and ground state", "method": {"name": "r²SCAN+rVV10", "program": "dft", "spin_orbit_shift_from": {"band gap": "r²SCAN+rVV10+SOC", "formation energy": "r²SCAN+rVV10+SOC"}, "in_general": "The crystal is relaxed with density functional theory in a plane-wave PAW code, using r²SCAN+rVV10, with spin. That is r²SCAN, a meta-GGA functional, with the nonlocal rVV10 term for dispersion forces. DFT starts from a learned potential's guess (PET-MAD or PET-OMat) where that lies near the starting structure, and from the starting structure too where the guess goes far. A few collinear magnetic orders are tried wherever a moment survives, and the relaxation keeps the starting symmetry unless such an order lowers it. All this is at 0 K, for perfectly ordered crystals, without zero-point energy, spin–orbit coupling or a Hubbard U.", "caveats": ["r²SCAN binds trivalent Yb too weakly, by about 0.6 eV for each Yb atom beyond its usual error, and divalent YbCl₂ by 0.4, in our tests against measurement. It also puts Yb's filled 4f levels too high, which narrows the gap of a compound of divalent Yb or closes it."]}, "notes": ["r²SCAN binds trivalent Yb too weakly, by about 0.6 eV for each Yb atom beyond its usual error, and divalent YbCl₂ by 0.4, in our tests against measurement. It also puts Yb's filled 4f levels too high, which narrows the gap of a compound of divalent Yb or closes it."], "caution": "Some of these results are doubtful; see the notes after them.", "values": {"volume_Å3_per_atom": 13.7, "density_g_per_cm3": 6.51, "formation_energy_eV_per_atom": -3.362, "cohesive_energy_eV_per_atom": 6.36, "band_gap_eV": 0.93, "least_direct_gap_eV": 0.99, "formation_energy_with_spin_orbit_eV_per_atom": -3.375, "band_gap_with_spin_orbit_eV": 0.72, "magnetic_order": "ferromagnetic", "net_spin_moment_μB_per_formula_unit": 1.0, "largest_atomic_spin_moment_μB": 0.94}, "structure": {"cell": {"a": 5.772, "b": 5.814, "c": 9.983, "beta": 125.11}, "sites": [["Sr", "4e", 0.257, 0.0335, 0.7498], ["Yb", "2a", 0, 0, 0], ["Nb", "2d", 0.5, 0, 0.5], ["O", "4e", 0.1857, 0.0219, 0.2629], ["O", "4e", 0.2656, 0.7021, 0.0389], ["O", "4e", 0.3438, 0.2253, 0.0431]], "relaxed_in": "r²SCAN+rVV10", "starting_structure": "a measured one from the Crystallography Open Database", "before_relaxation": {"space_group": "P2_1/c", "cell": {"a": 5.791, "b": 5.822, "c": 10.031, "beta": 125.13}, "sites": [["Sr", "4e", 0.2549, 0.0271, 0.7489], ["Yb", "2a", 0, 0, 0], ["Nb", "2d", 0.5, 0, 0.5], ["O", "4e", 0.192, 0.015, 0.262], ["O", "4e", 0.265, 0.699, 0.035], ["O", "4e", 0.338, 0.227, 0.037]]}}, "measured": ["Measured at 295 K: a = 5.791 Å, b = 5.822 Å, c = 10.031 Å and β = 125.13° (Yang et al., Acta Crystallographica B, 1999; COD 2003132). The relaxed volume is 0.9% smaller. In the measured cell, the relaxed fractional coordinates put every atom within 0.06 Å of its measured place."], "notes_on_the_results": {"notes": ["Relaxed Sr₂YbNbO₆: space group P2_1/c, 20 atoms in the primitive cell, 13.70 Å³ per atom, 6.51 g/cm³", "Neighbours: Sr has 10 O (8 at 2.51 to 2.89 and 2 at 3.27 to 3.31 Å) [2 more O at 3.45 to 3.48 Å]. Yb has 6 O (4 at 2.19 and 2 at 2.20 Å) [YbO₆ octahedron]. Nb has 6 O (4 at 1.99 and 2 at 2.00 Å) [NbO₆ octahedron]. O1 has 1 Nb at 1.99 Å, 1 Yb at 2.19 Å and 4 Sr (2 at 2.51 to 2.63 and 2 at 3.27 to 3.31 Å). O2 has 1 Nb at 1.99 Å, 1 Yb at 2.19 Å and 3 Sr (1 at 2.54, 1 at 2.78 and 1 at 2.89 Å). O3 has 1 Nb at 2.00 Å, 1 Yb at 2.20 Å and 3 Sr (1 at 2.52, 1 at 2.77 and 1 at 2.89 Å). The shortest Sr–Yb distance is 3.39 Å and Sr–Nb 3.40 Å.", "Formation energy: −3.362 eV per atom, from fcc Sr (space group Fm-3m, ferromagnetic in r²SCAN+rVV10, unlike the real metal; the moments lower it by about 8 meV per atom), fcc Yb (space group Fm-3m), bcc Nb (space group Im-3m) and O₂ molecules.", "Magnetism: undecided, since the lowest states are too close to rank with confidence. One has opposed spins and no net moment, and the results here are for another, which is ferromagnetic, with a net moment of 1.00 μB per formula unit (μ₀M = 0.085 T). The moments within atomic spheres, whose radii are about 0.4 of each atom's shortest bond and so grow with it, are Yb 0.94 μB.", "This is the lowest state found from nine collinear starts. On the structure relaxed from parallel spins, rougher runs with fewer k-points give the states these energies in meV per Yb, by the share of Yb–Yb pairs that are opposed: none at 5.75 Å, half at 5.77 Å and none at 5.83 Å, −7.4; all at 5.75 Å, all at 5.77 Å and none at 5.83 Å, −6.1; all at 5.75 Å, none at 5.77 Å and none at 5.83 Å, −2.6; none at 5.75 Å, half at 5.77 Å and all at 5.83 Å, −0.3; parallel, 0. With each relaxed and with the full k-points, the lowest of them no longer lies lower. The gap depends on the order: in r²SCAN+rVV10 and on the same k-points, the other state, with opposed spins and no net moment, has a gap that is 0.12 eV wider. The list leaves out further states, from 0.0 up.", "Band gap (r²SCAN+rVV10): 0.93 eV, indirect, from Γ to the zone-boundary point k = (0.5, 0, 0). Both edges belong to the minority spin. The least direct gap within one spin is 0.99 eV, at the zone-boundary point k = (0.5, 0, 0). Here k is in the reciprocal axes of the conventional cell.", "Band gap in r²SCAN+rVV10, with spin–orbit coupling: 0.72 eV, against 0.93 eV without it.", "Spin moments in μB with the coupling (and without it, on the same k-mesh), started from the ground state's own along c: Yb 0.86 (0.94), net 0.92 (1.00) per formula unit. Orbital moments aren't counted.", "In r²SCAN+rVV10 the coupling lowers the formation energy by 0.013 eV per atom, to −3.375."]}, "run_times": {"this_calculation": ["r²SCAN+rVV10 single point, 19 runs (spin-polarised): from 15 s (20 atoms, 48 k-points, light settings) to 9.6 min (40 atoms, 80 k-points) on 16 vCPUs, summing to 49 min.", "r²SCAN+rVV10 single point (20 atoms, 48 k-points, light settings): 39 s on 4 vCPUs (Intel Xeon).", "r²SCAN+rVV10 single point (40 atoms, 80 k-points, spin-polarised): 16 min on 32 vCPUs (Intel Xeon).", "r²SCAN+rVV10 relaxation, 7 runs (spin-polarised): from 4.0 min (20 atoms, 160 k-points, 6 steps) to 31 min (40 atoms, 18 k-points, 7 steps) on 16 vCPUs, summing to 78 min.", "r²SCAN+rVV10 relaxation, 4 runs (40 atoms, spin-polarised): from 18 min (80 k-points, 2 steps) to 49 min (32 k-points, 8 steps) on 32 vCPUs, summing to 2.2 h.", "r²SCAN+rVV10 relaxation, with its SCF unconverged, 2 runs (40 atoms, spin-polarised): 7.3 min (32 k-points) and 15 min (18 k-points) on 16 vCPUs.", "r²SCAN+rVV10 single point with band energies, 2 runs (20 atoms, 160 k-points, spin-polarised): 2.8 min (bands at 21 k-points) and 3.8 min (bands at 160 k-points) on 16 vCPUs (Intel Xeon).", "r²SCAN+rVV10+SOC single point with band energies, 2 runs (20 atoms, 48 k-points): 11 min (bands at 15 k-points) and 14 min (with a search for the band edges over many further k-points) on 16 vCPUs.", "Together these used 128 vCPU-hours."]}}